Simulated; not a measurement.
{"formula": "LiGaRh4O8", "space_group": "F-43m", "property": "band gap", "method": {"name": "HSE06, without phonons or spin–orbit coupling, but for the values that name the coupling", "program": "dft"}, "notes": ["If this gap lies between the filled and the empty d levels of Rh, excitations within that shell can absorb light far below it."], "values": {"band_gap_eV": 2.68, "gap_type": "direct", "valence_top_at": "X", "conduction_bottom_at": "X", "least_direct_gap_eV": 2.68, "band_gap_with_spin_orbit_eV": 2.66}, "structure": {"cell": {"a": 8.472}, "sites": [["Li", "4a", 0, 0, 0], ["Ga", "4c", 0.25, 0.25, 0.25], ["Rh", "16e", 0.6269, 0.6269, 0.6269], ["O", "16e", 0.3792, 0.3792, 0.3792], ["O", "16e", 0.8637, 0.8637, 0.8637]], "relaxed_in": "r²SCAN", "starting_structure": "a calculated one from the Materials Cloud three-dimensional crystals database, as copied in the data set Massive Atomic Diversity"}, "ground_state": {"method": "r²SCAN", "program": "dft", "energy_above_hull_meV_per_atom": 11, "band_gap_eV": 1.22, "magnetic_order": "none"}, "notes_on_the_results": {"notes": ["The gap with spin–orbit coupling is HSE06's, less the 0.02 eV that the coupling takes from the gap in r²SCAN on this structure."], "on_the_method": {"known_error": "In our tests on 13 compounds of Ru, Rh or Os without moments, to which it gave under 2.3 eV, HSE06's gap was always wider than the measured one, by 0.35 eV on average."}}, "run_times": {"this_property": ["HSE06 single point with band energies (14 atoms, 5×5×5 k-mesh, bands at 3 k-points): 49 s on 16 vCPUs (AMD EPYC).", "r²SCAN+SOC single point with band energies (14 atoms, 4×4×4 k-mesh, with a search for the band edges over many further k-points): 18 s on 16 vCPUs (AMD EPYC).", "Together these used 18 vCPU-minutes.", "Of these, the runs added for a study of the band edges with spin–orbit coupling (methods run: r²SCAN+SOC) used 4.8 vCPU-minutes.", "A calculation may also rest on runs that weren't added for it."]}}